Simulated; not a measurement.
{"formula": "Y4Ni3Ge", "space_group": "Pmm2", "property": "Bader charges", "method": {"name": "r²SCAN, with Bader's analysis of the density", "program": "our DFT code", "known_error": "In our tests on over 100 crystals, our DFT code's and VASP's mean charges of an element differed by 0.01 e in the median, and by about 0.3 e at most, in perchlorates, where our DFT code's match a calculation with all the electrons."}, "notes": ["Sites are numbered by element in the order of the structure's list, and are given only where an element's atoms differ by 0.05 e or more.", "A Bader charge is not an oxidation state: in a salt it's usually smaller, and in an alloy it also counts how the atoms share the space.", "Our own script averages the atoms' charges, and gives any maximum of the density on a bond between two like atoms of a non-metal or metalloid to those atoms.", "Electrons between the atoms, as in an electride, count as an atom's unless the density has a maximum there."], "values": {"mean_charges_e": {"Y": 1.54, "Ni": -1.48, "Ge": -1.7}, "charges_of_unlike_sites_e": {"Ni1": -1.51, "Ni2": -1.49, "Ni3": -1.45}, "mean_basin_volumes_Å3": {"Y": 17.0, "Ni": 24.0, "Ge": 27.5}}, "structure": {"cell": {"a": 3.95, "b": 4.07, "c": 10.42}, "sites": [["Y", "1a", 0, 0, 0], ["Y", "1b", 0, 0.5, 0.285], ["Y", "1c", 0.5, 0, 0.4999], ["Y", "1d", 0.5, 0.5, 0.7761], ["Ni", "1a", 0, 0, 0.7061], ["Ni", "1b", 0, 0.5, 0.577], ["Ni", "1c", 0.5, 0, 0.2148], ["Ge", "1d", 0.5, 0.5, 0.0695]], "relaxed_in": "r²SCAN", "starting_structure": "a calculated one from the Alexandria database"}, "ground_state": {"method": "r²SCAN", "program": "our DFT code", "energy_above_hull_meV_per_atom": 39, "magnetic_order": "none"}, "run_times": {"this_property": ["Our DFT code, r²SCAN single point with Bader charges (8 atoms, 528 k-points): 65 s on 4 vCPUs (AMD EPYC)."]}}